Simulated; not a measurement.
{"formula": "CaMg(AsO4)F", "space_group": "C2/c", "property": "lattice thermal conductivity", "of": {"temperature_K": 600}, "method": {"name": "the phonons' Boltzmann equation by relaxation times, with three-phonon and isotope scattering, and wave-like tunnelling between branches, on forces from r²SCAN", "program": "The DFT code and phono3py 4.13, with our own scripts for the force constants", "known_error": "In our tests near 300 K, some in PBEsol, crystals that were too anharmonic for this method or had imaginary modes came out at 0.3 to 4 times the measured value."}, "notes": ["An element's sites are numbered in the order in which the structure lists them.", "Wavevectors q are in the reciprocal axes of the conventional cell.", "The remaining notes are on the crystal's structure and ground state.", "The gap in r²SCAN is typically 20 to 30% too narrow, by our tests."], "caution": "Some of these results are doubtful; see the notes after them.", "values": {"conductivity_W_per_m_K": null}, "structure": {"cell": {"a": 6.698, "b": 8.944, "c": 7.066, "beta": 113.42}, "sites": [["Ca", "4e", 0, 0.3322, 0.25], ["Mg", "4a", 0, 0, 0], ["As", "4e", 0, 0.6787, 0.25], ["O", "8f", 0.1133, 0.2152, 0.6203], ["O", "8f", 0.179, 0.438, 0.9231], ["F", "4e", 0, 0.0818, 0.25]], "relaxed_in": "r²SCAN", "starting_structure": "a calculated one from the Materials Project"}, "ground_state": {"method": "r²SCAN", "program": "dft", "energy_above_hull_meV_per_atom": 0, "magnetic_order": "none"}, "notes_on_the_results": {"notes": ["The conductivity isn't settled, since the fitted force constants give imaginary phonons, among them a long sound wave of 9i cm⁻¹ at q = (0, 1/6, 0) (in the Brillouin zone of C2/c), moving the atoms mostly along c, with 29% of its kinetic energy on O (15% on O2 and 14% on O1), 28% on As and 26% on Ca, which may be the fit's error or a real instability.", "With the imaginary modes simply left out, phono3py gives 2.0 W/(m K) at 600 K, as a mean over directions, with principal values from 1.8 to 2.1. That is by relaxation times and tunnelling, and without four-phonon scattering. It may be far off, and counts as no value. In our test in DFT, five real crystals with modes of up to 110i cm⁻¹ came out at 0.3 to 1.9 times their measured conductivities.", "A separate calculation of its harmonic spectrum, by frozen waves, found no imaginary mode at its own wavevectors.", "The remaining notes are on the crystal's structure and ground state.", "The crystal's relaxation began in space group Cc with 16 atoms in the primitive cell, and ended within 0.03 Å of the higher symmetry of space group C2/c."]}, "run_times": {"this_property": ["Drawing of randomly displaced supercells: 2 s on 4 vCPUs (Intel Xeon).", "r²SCAN single point, 70 runs: from 8 s (80 atoms, 4 k-points) to 38 s (80 atoms, 6 k-points) on 16 vCPUs (AMD EPYC), summing to 15 min.", "r²SCAN single point, 20 runs: from 17 s to 28 s (both of those: 48 atoms, 2×2×2 k-mesh) on 4 vCPUs (AMD EPYC), summing to 7.3 min.", "r²SCAN DFPT permittivity and Born charges with their ground state (16 atoms, 48 k-points, further k-points of its own for the field's response): 13 s on 16 vCPUs (AMD EPYC).", "phono3py, harmonic phonons, after a fit of force constants to given forces (16 atoms, 490 q-points): 87 s on 16 vCPUs (AMD EPYC).", "phono3py, phonon Boltzmann transport by relaxation times with three-phonon scattering, after a fit of force constants to given forces (16 atoms, 490 q-points): 4.7 min on 16 vCPUs (AMD EPYC).", "Together these used 6.2 vCPU-hours."]}}